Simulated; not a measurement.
{"material": "amorphous SiO₂/largely crystalline HfO₂ with an oxide layer of 50% Ra and 50% Zr", "family": "dipole layers between amorphous silica and largely crystalline hafnia", "design": {"dopant": "Zr", "codopant": "Ra", "share": 50}, "added_cations_1e14_per_cm2": {"Ra": 3.63, "Zr": 3.63}, "method": "Learned potentials made this structure. NEP89 quenched the two films, and PET-MAD relaxed them, and then, with every mass set to 25 u, melted the middle of the stack at 5000 K, held it at 3200 K for 4.5 ps, cooled it to 1400 K in 9 ps and then to 100 K, and relaxed it. r²SCAN at 500 eV (PAW, Γ point, dipole correction) then relaxed it for up to 12 steps, towards 0.12 eV/Å. Atoms tagged 0 stayed where the potentials put them, and those tagged 2 moved as one body. The undoped stacks' and crystalline oxides' values were calculated beforehand in the DFT code, with the same PAW files. A threshold shift is the vacuum step of a blank, which is the same stack with a layer of HfO₂, less this stack's.", "check_against_measurements": "This method missed its check: for six elements, differences between mean shifts were 0.32 V off, where 0.25 was allowed and predicting no change gives 0.44. That supports a large change's direction, and not its size. The other quantities are unchecked. No measured shift was compared for Ra. No measured shift was compared for Zr.", "limits": "There is no silicon channel, gate metal or fixed charge, and the layer was put at the interface by hand. The potentials have no explicit long-range electrostatics. PET-MAD's energies favour large dipoles more than r²SCAN's do, so it probably exaggerates differences between layers. The slab's free faces can set its gap. The melt's height is fixed by an assumed volume for each oxide, which the added thickness mostly repeats.", "note": "This is one small glass. Its step scatters from glass to glass by 0.6 to 1.2 V, depending on the layer, so only the mean of many is a prediction. A state's shares are as the DFT code divides it among the atoms, and another division would give other shares.", "zero_of_the_shifts": "The blank only adds HfO₂ to HfO₂, which should shift nothing, yet its vacuum step lies 0.26 ± 0.05 V from that of the stack with no layer, for an unknown cause. So the zero of these shifts is unsure by about that much, and those from the blank were mostly more negative than the measured ones.", "threshold_shift_of_all_cells_V": {"mean": -0.737, "standard_error": 0.071, "cells": 128, "mean_from_the_stack_with_no_layer": -0.472}, "r2SCAN": {"vacuum_step_hafnia_less_silica_eV": -1.618, "slab_gap_eV": 3.892, "highest_filled_state_shares": {"O": 0.94, "Si": 0.02, "Hf": 0.0, "Zr": 0.03, "Ra": 0.01}, "lowest_empty_state_shares": {"O": 0.39, "Si": 0.0, "Hf": 0.52, "Zr": 0.07, "Ra": 0.02}, "threshold_shift_V": -0.022, "largest_force_left_eV_per_angstrom": 0.091, "dopants": {"Ra": {"effective_coordination_number": 6.35, "oxygen_bond_angstrom": 2.872, "share_of_its_oxygens_on_Si": 0.3, "share_of_its_oxygens_on_Hf": 0.65}, "Zr": {"effective_coordination_number": 5.17, "oxygen_bond_angstrom": 2.086, "share_of_its_oxygens_on_Si": 0.7, "share_of_its_oxygens_on_Hf": 0.25}}, "Si_O_Si_bridges": 40, "oxygens_on_one_Si": 16, "O_O_bonds": 0}, "HSE06_on_that_structure": {"vacuum_step_hafnia_less_silica_eV": -1.745, "slab_gap_eV": 4.954}, "structure_from_the_learned_potentials": {"cell_angstrom": [10.5, 10.5, 30.0], "elements": "O O Si O Si O Si O O O O Si O Si O O Si O O O O O O Si O O O O Si O O O Si Si Si O O Si O O Si O Si O O Si Si O O Si O Si Si O Si Si O O O O O O O O O O O Si O O Si Si O O Hf Hf O O O Hf Hf O O O O Hf Hf O Hf O Hf Hf O O O O O O O Hf Hf O O O O O O O O O Hf Hf O O O Hf Hf O O Hf O Hf O O O O Hf O Hf Hf O Hf Hf O O O O O Hf O Hf O O O O O Zr O Zr O Ra O O Ra O Ra Zr Zr O O O Ra O O", "tags": "00001100111011010101000000110000100001011011001110101111010001100100101011122122111212212221211121221111211112211212122221222111222112221212122111111111111111111111", "positions_angstrom": [[2.664, 7.051, 7.652], [5.564, 3.476, 8.123], [6.219, 0.589, 7.153], [2.446, 10.055, 9.063], [4.813, 2.257, 11.547], [6.318, 9.482, 9.882], [6.163, 3.412, 6.623], [1.375, 8.033, 5.619], [10.056, 7.173, 12.471], [9.686, 5.092, 14.645], [1.079, 5.684, 11.264], [8.824, 4.387, 7.441], [2.293, 6.004, 14.096], [6.231, 1.296, 15.561], [7.292, 1.156, 8.265], [3.304, 7.525, 18.635], [5.41, 6.345, 6.129], [4.29, 7.38, 9.849], [6.736, 7.254, 5.82], [0.027, 10.412, 10.021], [0.376, 8.959, 7.871], [8.032, 5.595, 8.121], [9.531, 3.603, 8.681], [0.558, 3.048, 8.703], [3.46, 4.846, 8.702], [6.916, 9.828, 6.419], [3.5, 1.49, 12.126], [5.274, 2.924, 12.97], [0.179, 8.973, 6.272], [4.008, 6.889, 5.435], [3.392, 2.081, 8.724], [5.607, 4.732, 5.806], [0.457, 2.907, 11.803], [7.649, 8.38, 6.611], [3.836, 6.4, 8.579], [9.908, 4.815, 6.3], [5.872, 1.86, 6.156], [0.21, 6.939, 10.894], [5.21, 6.528, 7.728], [1.121, 8.135, 10.316], [9.622, 0.316, 11.266], [7.77, 8.082, 8.221], [5.665, 8.075, 10.5], [9.414, 6.801, 9.949], [9.162, 8.438, 5.973], [3.307, 0.58, 8.101], [8.008, 6.817, 9.169], [9.243, 9.578, 12.202], [9.776, 3.925, 12.199], [0.934, 4.253, 6.195], [5.471, 8.364, 12.076], [4.21, 3.451, 8.987], [6.902, 0.527, 9.822], [5.783, 1.363, 10.637], [1.004, 9.38, 9.288], [9.409, 8.455, 13.328], [0.987, 2.714, 5.573], [4.516, 3.531, 10.576], [1.383, 4.032, 7.724], [1.86, 5.415, 5.562], [4.829, 0.07, 7.849], [0.994, 2.919, 10.259], [8.235, 0.842, 10.666], [2.594, 0.757, 6.646], [7.766, 3.491, 6.641], [1.605, 3.366, 12.962], [0.278, 0.039, 5.766], [2.464, 6.873, 6.032], [3.704, 6.583, 16.227], [0.528, 1.597, 7.955], [3.747, 5.782, 14.752], [1.073, 1.298, 6.425], [4.907, 3.489, 20.922], [2.096, 1.216, 14.81], [0.865, 3.38, 19.242], [2.439, 8.643, 24.144], [0.969, 8.646, 22.75], [10.245, 10.398, 20.937], [8.94, 8.654, 22.543], [2.441, 1.641, 24.143], [9.173, 8.701, 20.439], [6.743, 0.628, 17.024], [7.891, 10.158, 19.829], [1.294, 10.394, 24.565], [5.055, 6.377, 14.032], [2.44, 5.139, 24.141], [10.357, 3.392, 23.028], [0.768, 6.751, 17.226], [7.694, 5.144, 24.128], [3.738, 6.892, 24.514], [5.103, 6.893, 23.038], [3.514, 1.558, 20.39], [3.737, 10.392, 24.519], [4.719, 1.856, 18.755], [2.278, 1.828, 18.545], [0.053, 8.769, 18.915], [8.94, 1.643, 22.546], [7.242, 2.489, 15.195], [0.972, 5.142, 22.745], [5.101, 10.393, 23.041], [3.593, 4.946, 20.487], [0.247, 0.027, 16.626], [5.03, 0.04, 20.834], [10.239, 6.984, 20.929], [3.686, 8.647, 22.558], [10.431, 1.399, 12.163], [3.664, 9.016, 14.947], [2.589, 10.188, 20.045], [8.435, 7.248, 19.066], [6.215, 8.644, 22.745], [5.104, 3.392, 23.038], [2.447, 5.858, 17.608], [4.068, 4.553, 18.441], [6.218, 1.641, 22.751], [10.073, 3.225, 20.863], [10.359, 6.894, 23.027], [4.02, 8.694, 20.207], [8.99, 6.896, 24.496], [6.547, 10.391, 24.563], [7.692, 8.645, 24.13], [8.943, 5.145, 22.543], [4.224, 8.486, 16.933], [1.293, 3.393, 24.565], [8.989, 10.396, 24.506], [3.69, 1.64, 22.557], [10.276, 1.615, 18.805], [1.102, 10.439, 18.466], [4.677, 6.788, 20.849], [7.695, 1.642, 24.134], [10.355, 10.396, 23.031], [3.738, 3.389, 24.514], [6.282, 0.564, 18.972], [9.048, 1.497, 20.431], [6.218, 5.144, 22.744], [6.548, 3.397, 24.559], [1.296, 6.891, 24.559], [9.796, 4.586, 18.56], [8.988, 3.395, 24.499], [10.326, 6.475, 18.948], [3.689, 5.139, 22.558], [3.632, 2.889, 17.319], [0.971, 1.644, 22.749], [6.549, 6.895, 24.558], [7.399, 2.197, 19.596], [5.98, 8.205, 16.068], [4.652, 1.843, 15.83], [5.634, 8.614, 14.073], [6.831, 6.892, 10.299], [3.347, 2.468, 13.878], [2.579, 9.746, 17.185], [7.222, 4.783, 13.175], [1.797, 3.913, 17.267], [2.355, 3.256, 20.654], [9.685, 2.846, 16.015], [6.126, 0.053, 14.498], [7.451, 4.808, 20.157], [1.69, 9.878, 15.303], [0.565, 5.322, 13.293], [7.962, 8.105, 13.978], [3.743, 4.174, 15.211], [1.693, 5.459, 19.541], [8.52, 8.713, 16.566], [5.204, 9.262, 18.63], [0.064, 8.881, 14.408]]}, "structure_after_r2SCAN": {"cell_angstrom": [10.5, 10.5, 30.0], "elements": "O O Si O Si O Si O O O O Si O Si O O Si O O O O O O Si O O O O Si O O O Si Si Si O O Si O O Si O Si O O Si Si O O Si O Si Si O Si Si O O O O O O O O O O O Si O O Si Si O O Hf Hf O O O Hf Hf O O O O Hf Hf O Hf O Hf Hf O O O O O O O Hf Hf O O O O O O O O O Hf Hf O O O Hf Hf O O Hf O Hf O O O O Hf O Hf Hf O Hf Hf O O O O O Hf O Hf O O O O O Zr O Zr O Ra O O Ra O Ra Zr Zr O O O Ra O O", "tags": "00001100111011010101000000110000100001011011001110101111010001100100101011122122111212212221211121221111211112211212122221222111222112221212122111111111111111111111", "positions_angstrom": [[2.664, 7.051, 7.652], [5.564, 3.476, 8.123], [6.219, 0.589, 7.153], [2.446, 10.055, 9.063], [4.799, 2.193, 11.474], [6.338, 9.454, 9.844], [6.163, 3.412, 6.623], [1.375, 8.033, 5.619], [10.099, 7.061, 12.366], [9.872, 4.96, 14.567], [1.134, 5.609, 11.107], [8.824, 4.387, 7.441], [2.41, 5.914, 13.915], [6.316, 1.077, 15.448], [7.292, 1.156, 8.265], [3.313, 7.185, 18.482], [5.41, 6.345, 6.129], [4.292, 7.38, 9.831], [6.736, 7.254, 5.82], [-0.0, 10.374, 10.0], [0.376, 8.959, 7.871], [8.032, 5.595, 8.121], [9.531, 3.603, 8.681], [0.558, 3.048, 8.703], [3.46, 4.846, 8.702], [6.916, 9.828, 6.419], [3.472, 1.411, 11.996], [5.294, 2.756, 12.919], [0.179, 8.973, 6.272], [4.008, 6.889, 5.435], [3.392, 2.081, 8.724], [5.607, 4.732, 5.806], [0.478, 2.805, 11.768], [7.649, 8.38, 6.611], [3.836, 6.4, 8.579], [9.908, 4.815, 6.3], [5.872, 1.86, 6.156], [0.267, 6.881, 10.802], [5.21, 6.528, 7.728], [1.167, 8.119, 10.298], [9.598, 0.244, 11.254], [7.77, 8.082, 8.221], [5.683, 8.05, 10.458], [9.47, 6.809, 9.857], [9.162, 8.438, 5.973], [3.307, 0.58, 8.101], [8.028, 6.817, 9.159], [9.231, 9.481, 12.157], [9.824, 3.86, 12.11], [0.934, 4.253, 6.195], [5.464, 8.336, 12.017], [4.21, 3.451, 8.987], [6.91, 0.495, 9.797], [5.758, 1.332, 10.537], [1.014, 9.368, 9.284], [9.433, 8.311, 13.234], [0.987, 2.714, 5.573], [4.512, 3.517, 10.574], [1.383, 4.032, 7.724], [1.86, 5.415, 5.562], [4.829, 0.07, 7.849], [1.021, 2.833, 10.234], [8.214, 0.815, 10.689], [2.594, 0.757, 6.646], [7.766, 3.491, 6.641], [1.625, 3.237, 12.918], [0.278, 0.039, 5.766], [2.464, 6.873, 6.032], [3.778, 6.321, 16.094], [0.528, 1.597, 7.955], [3.838, 5.603, 14.583], [1.073, 1.298, 6.425], [4.856, 3.083, 20.753], [2.157, 1.056, 14.802], [0.829, 3.04, 19.084], [2.401, 8.257, 23.967], [0.931, 8.26, 22.574], [10.228, 10.027, 20.773], [8.902, 8.268, 22.366], [2.403, 1.255, 23.966], [9.167, 8.329, 20.245], [6.749, 0.365, 16.906], [7.919, 9.785, 19.581], [1.256, 10.008, 24.388], [5.172, 6.176, 13.913], [2.402, 4.753, 23.964], [10.319, 3.006, 22.851], [0.82, 6.415, 17.058], [7.656, 4.759, 23.951], [3.7, 6.506, 24.337], [5.065, 6.508, 22.861], [3.505, 1.216, 20.234], [3.699, 10.006, 24.342], [4.697, 1.483, 18.584], [2.265, 1.483, 18.431], [0.054, 8.441, 18.733], [8.902, 1.258, 22.369], [7.37, 2.234, 15.111], [0.934, 4.756, 22.568], [5.063, 10.007, 22.864], [3.583, 4.582, 20.305], [0.312, -0.222, 16.48], [5.02, -0.31, 20.689], [10.254, 6.632, 20.757], [3.648, 8.261, 22.381], [10.415, 1.317, 12.158], [3.736, 8.812, 14.846], [2.586, 9.828, 19.901], [8.457, 6.899, 18.89], [6.178, 8.259, 22.568], [5.066, 3.007, 22.861], [2.487, 5.51, 17.406], [4.085, 4.196, 18.272], [6.18, 1.256, 22.574], [10.053, 2.851, 20.706], [10.321, 6.508, 22.85], [4.008, 8.332, 20.035], [8.953, 6.511, 24.319], [6.509, 10.006, 24.386], [7.655, 8.259, 23.953], [8.906, 4.76, 22.366], [4.267, 8.196, 16.796], [1.255, 3.008, 24.388], [8.951, 10.01, 24.33], [3.652, 1.254, 22.38], [10.263, 1.277, 18.638], [1.111, 10.113, 18.331], [4.678, 6.406, 20.693], [7.657, 1.256, 23.957], [10.317, 10.01, 22.854], [3.7, 3.003, 24.337], [6.286, 0.229, 18.83], [9.036, 1.135, 20.25], [6.18, 4.759, 22.567], [6.51, 3.011, 24.382], [1.258, 6.505, 24.382], [9.8, 4.257, 18.412], [8.95, 3.009, 24.322], [10.357, 6.125, 18.77], [3.652, 4.754, 22.381], [3.632, 2.528, 17.192], [0.934, 1.259, 22.572], [6.511, 6.51, 24.381], [7.343, 1.832, 19.549], [6.038, 7.973, 15.98], [4.738, 1.653, 15.681], [5.747, 8.416, 13.992], [6.856, 6.876, 10.281], [3.383, 2.304, 13.795], [2.601, 9.449, 17.062], [7.352, 4.517, 13.278], [1.805, 3.555, 17.105], [2.326, 2.915, 20.501], [9.963, 2.489, 15.664], [6.217, -0.145, 14.371], [7.375, 4.491, 19.943], [1.768, 9.661, 15.174], [0.659, 5.241, 13.176], [8.001, 7.915, 13.872], [3.745, 4.0, 15.04], [1.725, 5.12, 19.352], [8.586, 8.506, 16.515], [5.212, 8.923, 18.51], [0.103, 8.715, 14.295]]}, "run_times": ["melt and quench of 2 cells with the learned potential PET-MAD, 64 runs (164 atoms): 1,951 to 5,797 s each on 4 vCPUs (AMD EPYC, Intel Xeon).", "r²SCAN relaxation, 128 runs (164 atoms): 260 to 1,866 s each on 16 vCPUs (AMD EPYC, Intel Xeon).", "HSE06 single point, 4 runs (164 atoms): 632 to 1,075 s each on 16 vCPUs (AMD EPYC, Intel Xeon)."]}